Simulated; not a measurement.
{"subject": "Segregation of S in place of Si to the coincidence interface of tetragonal MoSi2(110) with Ta-terminated WC-type TaN(0001)", "series": ["Guests in place of Si at the coincidence interface of tetragonal MoSi2(110) with Ta-terminated WC-type TaN(0001), in which the guest changes", "S in place of Si at the interfaces of MoSi2 (C11b), in which the other material or the faces that meet changes"], "method": "Plane-wave PAW r²SCAN, at a cutoff of 510 eV, with no spin–orbit coupling, zero-point energy or entropy. The periodic cell has 135 sites and one guest for every 0.71 nm² of the interface, 9.0 Å from its images. Its size is fixed, and its second interface, whose atoms are held, is 13.6 Å away across the MoSi2. The learned potential PET-MAD proposed forms at the interface from 80 starts. r²SCAN relaxed 8 of those forms, mostly the likeliest to be lowest. The perfect crystal, in a cell of 81 sites, was searched likewise. Throughout, the perfect crystal included, the guest replaces one Si atom. It may prefer another sort of site, which isn't compared here. A guest beside a vacancy wasn't tried, and a large one may lie lower there. Nor was it tried on the sites of the TaN or inside that, where it may lie lower. Relaxations ran to 0.015 eV/Å, looser than the program's default, on 6 k-points with a Gaussian smearing of 0.25 eV. Each energy is a single point on 34 k-points, at a smearing of 0.15 eV, with a search for lower electronic states, extrapolated to no smearing. In those the program solves a few k-points and interpolates to the rest, which isn't its default, and the search's trials take a coarser mesh. The other cells' meshes are about as dense. The other methods are such single points on r²SCAN's lowest structures, scaled to their own volume of MoSi2: PBEsol (480 eV, lengths × 0.9978) and RPBE (480 eV, lengths × 1.0101). Neighbours are an element's atoms up to 1.25 times as far as its nearest. A segregation energy is a form's energy less that of the guest's lowest form in the perfect crystal, so a negative one means that the interface binds it. The perfect crystal's lowest form was also relaxed in r²SCAN in a cell of 432 sites. That changes its lowest energy by -0.15 eV in r²SCAN, -0.11 eV in PBEsol and -0.08 eV in RPBE, and the segregation energies count from there. Whether the guest would dissolve or precipitate isn't tested.", "known_errors": "In our tests on 6 cases at interfaces, twice the area moved the lowest segregation energy by 0.04 eV on average (8% of the mean size, and at most 0.11 eV), and the change in the work of separation by 0.07 eV on average (8% of the mean size, and at most 0.18 eV). Harder searches on other potentials found a form over 0.05 eV lower, in the bulk or at the interface, in none of 20 random cases, and on the faces in 4 of 20. None of those tests had a compound wire or SiO2. In MoSi2 and WSi2 a defect's energy can converge slowly with the cell's size. So a weak binding's sign may differ at a lower coverage. ", "lab_check": "Too few measurements could be compared to pass or fail our segregation energies at interfaces. Against the only one, a loosely measured enthalpy at Al's interface with Al₂O₃, r²SCAN bound the guest too weakly, by 57% of the measured size.", "clean_interface": {"method": "r²SCAN", "surface_cells_of_wire_and_partner": [4, 9], "angle_between_their_shortest_lattice_vectors_deg": 0.1, "wire_strain_percent": 0, "partner_principal_strains_percent": [2.8, 2.5], "wire_thickness_A": 13.6, "partner_thickness_A": 11.0, "wire_atoms_in_a_full_layer": 12, "wire_atoms_added_at_the_interface": 0, "wires_outer_layers": [{"atoms": 12, "spacing_from_the_partners_first_layer_A": 2.36}], "pairs_across_the_interface": {"Mo-N": {"shortest_A": 3.85}, "Mo-Ta": {"shortest_A": 2.56, "within_3.89_A": {"pairs_per_nm2": 24.0, "mean_A": 3.26}}, "Si-N": {"shortest_A": 3.72}, "Si-Ta": {"shortest_A": 2.53, "within_3.37_A": {"pairs_per_nm2": 25.4, "mean_A": 2.82}}}, "work_of_separation_J_m2": 4.58, "work_of_parting_one_layer_within_the_wire_J_m2": 3.77, "found_by": "learned potentials' searches over translations and the number of the wire's formula units, with the lowest forms relaxed in r²SCAN. The orientation and termination were chosen, and the interface was kept sharp."}, "in_the_perfect_crystal": [{"form": "in place of Si", "r²SCAN": {"site_without_the_guest": {"neighbours": "9 Si at a mean 2.88 Å and 5 Mo at a mean 2.60 Å", "Voronoi_volume_A3": 13.4}, "guest_to_neighbours_A": {"Mo": [2.54, 2.54, 2.54, 2.54, 2.64], "Si": [2.62, 2.72, 2.72, 2.72, 2.72, 3.22, 3.22, 3.22, 3.22]}, "guest_Voronoi_volume_A3": 13.6, "largest_move_of_the_host_A": 0.09, "guest_Bader_charge_e": -0.89}}], "at_the_interface": [{"form": "in place of Si, 1.4 Å from the plane", "such_places_per_nm2": 1.41, "r²SCAN": {"site_without_the_guest": {"neighbours": "4 Mo at a mean 2.58 Å, 6 Si at a mean 2.71 Å and 1 Ta at a mean 2.53 Å", "Voronoi_volume_A3": 13.2}, "guest_to_neighbours_A": {"Ta": [2.44], "Mo": [2.45, 2.53, 2.59, 2.72], "Si": [2.58, 2.59, 2.63, 2.77, 3.1, 3.16]}, "guest_Voronoi_volume_A3": 13.6, "largest_move_of_the_host_A": 0.12, "guest_Bader_charge_e": -1.08, "segregation_energy_eV": -0.94}}, {"form": "in place of Si, 1.4 Å from the plane", "such_places_per_nm2": 1.41, "r²SCAN": {"site_without_the_guest": {"neighbours": "4 Mo at a mean 2.57 Å, 6 Si at a mean 2.72 Å and 1 Ta at a mean 2.53 Å", "Voronoi_volume_A3": 13.2}, "guest_to_neighbours_A": {"Ta": [2.44], "Mo": [2.47, 2.49, 2.51, 2.75], "Si": [2.61, 2.66, 2.68, 2.71, 3.09, 3.19]}, "guest_Voronoi_volume_A3": 13.7, "largest_move_of_the_host_A": 0.1, "guest_Bader_charge_e": -1.04, "segregation_energy_eV": -0.84}}, {"form": "in place of Si, 0.5 Å from the plane", "such_places_per_nm2": 1.41, "r²SCAN": {"site_without_the_guest": {"neighbours": "4 Si at a mean 2.63 Å, 4 Mo at a mean 2.68 Å and 3 Ta at a mean 2.85 Å", "Voronoi_volume_A3": 14.4}, "guest_off_that_site_A": 0.6, "guest_to_neighbours_A": {"Ta": [2.41, 2.46, 2.6], "Si": [2.47, 2.7], "Mo": [2.49, 2.69], "N": [3.17]}, "guest_Voronoi_volume_A3": 14.9, "largest_move_of_the_host_A": 0.16, "guest_Bader_charge_e": -1.13, "segregation_energy_eV": -0.64}}, {"form": "in place of Si, 0.5 Å from the plane", "such_places_per_nm2": 1.41, "r²SCAN": {"site_without_the_guest": {"neighbours": "4 Si at a mean 2.62 Å, 4 Mo at a mean 2.64 Å and 2 Ta at a mean 2.75 Å", "Voronoi_volume_A3": 14.3}, "guest_off_that_site_A": 1.08, "guest_to_neighbours_A": {"Si": [2.21], "Ta": [2.35, 2.48, 2.51], "Mo": [2.4, 2.5]}, "guest_Voronoi_volume_A3": 14.5, "largest_move_of_the_host_A": 0.31, "guest_Bader_charge_e": -1.38, "segregation_energy_eV": -0.51}}, {"form": "in place of Si, 1.1 Å from the plane", "such_places_per_nm2": 1.41, "r²SCAN": {"site_without_the_guest": {"neighbours": "4 Si at a mean 2.66 Å, 4 Mo at a mean 2.61 Å and 3 Ta at a mean 2.86 Å", "Voronoi_volume_A3": 14.0}, "guest_to_neighbours_A": {"Mo": [2.46, 2.49, 2.56, 2.92], "Ta": [2.58, 2.58, 3.11], "Si": [2.63, 2.77, 2.84, 2.89]}, "guest_Voronoi_volume_A3": 14.1, "largest_move_of_the_host_A": 0.13, "guest_Bader_charge_e": -1.07, "segregation_energy_eV": -0.26}}, {"form": "in place of Si, 1.1 Å from the plane", "such_places_per_nm2": 1.41, "r²SCAN": {"site_without_the_guest": {"neighbours": "4 Mo at a mean 2.62 Å, 4 Si at a mean 2.65 Å and 3 Ta at a mean 2.93 Å", "Voronoi_volume_A3": 14.3}, "guest_to_neighbours_A": {"Mo": [2.52, 2.52, 2.55, 2.63], "Ta": [2.54], "Si": [2.63, 2.7, 2.72, 2.75, 3.18, 3.23]}, "guest_Voronoi_volume_A3": 14.3, "largest_move_of_the_host_A": 0.19, "guest_Bader_charge_e": -0.96, "segregation_energy_eV": -0.26}}, {"form": "in place of Si, 1.1 Å from the plane (the roomiest site)", "such_places_per_nm2": 1.41, "r²SCAN": {"site_without_the_guest": {"neighbours": "4 Si at a mean 2.64 Å, 4 Mo at a mean 2.65 Å and 2 Ta at a mean 2.76 Å", "Voronoi_volume_A3": 14.5}, "guest_off_that_site_A": 0.57, "guest_to_neighbours_A": {"Si": [2.37, 2.85], "Ta": [2.45, 2.54, 2.83], "Mo": [2.51, 2.53, 3.11]}, "guest_Voronoi_volume_A3": 14.8, "largest_move_of_the_host_A": 0.15, "guest_Bader_charge_e": -1.19, "segregation_energy_eV": -0.13}}, {"form": "in place of Si, 3.5 Å from the plane (the tightest site)", "such_places_per_nm2": 1.41, "r²SCAN": {"site_without_the_guest": {"neighbours": "5 Si at a mean 2.57 Å and 5 Mo at a mean 2.60 Å", "Voronoi_volume_A3": 13.0}, "guest_to_neighbours_A": {"Mo": [2.47, 2.54, 2.54, 2.56, 2.66], "Si": [2.52, 2.59, 2.7, 2.73, 2.73]}, "guest_Voronoi_volume_A3": 13.3, "largest_move_of_the_host_A": 0.12, "guest_Bader_charge_e": -0.91, "segregation_energy_eV": -0.04}}], "lowest_form": {"segregation_energy_eV": {"r²SCAN": -0.94, "PBEsol": -0.89, "RPBE": -0.89}, "agreement": "The methods agree on the sign. In r²SCAN, PBEsol and RPBE the interface binds the guest. They span 0.05 eV, or 5% of the largest."}, "cohesion": {"method": "The cell is parted between its two materials by 13 Å of vacuum, with a dipole correction, and relaxed. The change in the work of separation is the guest's energy on the faces less that in its lowest form at the interface (Rice and Wang's measure), so a positive one strengthens it and a negative one embrittles it. This is ideal brittle parting, with no plasticity, and it matters only as far as the guest gathers there. r²SCAN relaxed 3 forms on the faces, all but one from the potential. The two materials stay joined at the cell's second interface.", "lab_check": "This sort missed its lab check, of the sign of a guest's effect on adhesion. With the guest in the lowest form that counted on either face, r²SCAN (in some cases r²SCAN+rVV10) had the right sign in 12 of 13 cases where it lowers a measured adhesion, and in 6 of 11 where it raises one (3 of 11 before we found values on oxides' faces unsound, and stopped counting them). With the guest kept on the wire's face those were 9 of 13 and 9 of 11. Most of the measurements are loose, and a bare face can be far more reactive than a real one.", "doubts": ["Some of these results are doubtful; see the notes after them."], "with_the_guest_on_the_face_of_the_wire": {"form": "1.2 Å beyond the outermost plane of the face of MoSi2, with one Si site left empty 1.7 Å away", "r²SCAN": {"site_without_the_guest": {"neighbours": "4 Si at a mean 2.61 Å and 4 Mo at a mean 2.61 Å"}, "guest_off_that_site_A": 1.71, "guest_to_neighbours_A": {"Si": [2.1], "Mo": [2.56, 2.59]}, "largest_move_of_the_host_A": 0.26, "guest_Bader_charge_e": -1.2, "change_in_work_function_eV": 0.31, "segregation_energy_eV": -2.72}, "change_in_work_of_separation_eV_per_guest": {"r²SCAN": -1.78, "PBEsol": -1.18, "RPBE": -1.71}, "at_this_coverage": {"r²SCAN": {"J_m2": -0.4, "percent_of_the_clean_work": -8.8}}, "agreement": "The methods agree on the sign. In r²SCAN, PBEsol and RPBE it lowers the work of this parting, which isn't the easiest. They span 0.60 eV, or 34% of the largest."}, "with_the_guest_on_the_face_of_the_other_material": {"form": "1.7 Å beyond the outermost plane of the face of TaN, with one Si site left empty on the other face", "r²SCAN": {"site_without_the_guest": {"neighbours": "4 Si at a mean 2.61 Å and 4 Mo at a mean 2.61 Å"}, "guest_to_neighbours_A": {"Ta": [2.47, 2.47, 2.47], "N": [3.14]}, "largest_move_of_the_host_A": 0.08, "guest_Bader_charge_e": -1.06, "change_in_work_function_eV": 0.05, "segregation_energy_eV": -4.69}, "change_in_work_of_separation_eV_per_guest": {"r²SCAN": -3.75, "PBEsol": -3.04, "RPBE": -3.61}, "at_this_coverage": {"r²SCAN": {"J_m2": -0.85, "percent_of_the_clean_work": -18.5}}, "agreement": "The methods agree on the sign. In r²SCAN, PBEsol and RPBE it lowers the work of separation of the interface. They span 0.71 eV, or 19% of the largest."}, "notes_on_the_results": {"doubts": ["In r²SCAN, on the faces, the cell without the guest is magnetic, which may be an artefact.", "The clean MoSi2 parts more easily within itself, so this isn't where the joint would break, and its own atoms may also gain by staying on the other face."]}}, "structure": {"about": "The lowest form at the interface, relaxed in r²SCAN, in Å, from the guest outwards. The interface is normal to z.", "cell": [[9.035, 0.0, 0.0], [4.496, 7.837, 0.0], [-0.118, 0.205, 24.664]], "atoms": "S 0.00 0.00 0.00; Ta 0.11 -0.26 2.42; Mo 1.18 0.61 -2.05; Mo 0.05 2.52 0.10; Si -1.10 -0.69 -2.23; Mo -2.21 -1.34 0.08; Si 0.05 -2.58 0.20; Si -2.30 1.25 0.26; Mo 2.37 -1.34 0.11; Si 2.45 1.27 0.26; Si -1.09 1.96 -2.14; Si 1.22 -2.00 -2.13; Ta -1.47 2.34 2.51; Ta 1.60 2.36 2.51; Ta -2.89 -0.31 2.56; Mo -3.32 0.65 -2.11; Ta 3.04 -0.33 2.58; Si 1.18 3.23 -2.11; Mo -1.07 -3.27 -2.13; Ta -1.34 -2.93 2.50; Si 3.45 -0.66 -2.10; Ta 1.50 -2.92 2.48; N -1.40 0.57 3.96; N 1.56 0.57 3.96; Si 0.09 -0.01 -4.40; Si -3.30 -1.96 -2.19; Si -2.08 3.90 0.22; N 0.09 -2.03 3.95; Si -4.43 0.02 0.40; Si 3.46 1.96 -2.07; Si -2.28 -3.91 0.23; N 0.07 3.16 3.92; Si -2.22 1.28 -4.38; Mo 0.07 2.58 -4.38; Mo -2.19 -1.32 -4.41; Si -4.43 -2.56 -0.11; Si 0.06 -2.65 -4.39; Mo 2.33 -1.32 -4.38; Si 2.32 1.28 -4.39; N -2.92 -2.06 3.93; Mo 4.57 2.75 0.12; Ta 0.08 -0.31 5.37; N 3.08 -2.06 3.93; Ta 4.60 2.14 2.61; Ta -4.44 -2.91 2.40; N 3.10 3.16 3.97; Ta -1.44 2.30 5.38; Ta 1.58 2.30 5.37; N 4.59 0.50 4.03; Ta -2.93 -0.32 5.39; Ta 3.09 -0.33 5.40; Si -4.44 -0.01 -4.38; Ta -1.42 -2.93 5.35; Si -2.17 -3.93 -4.39; Ta 1.59 -2.93 5.37; Mo 1.19 0.64 -6.65; Si -1.07 -0.69 -6.68; Si -4.46 -2.64 -4.41; Mo -5.57 -3.29 -2.15; Mo 4.58 2.59 -4.38; Si 5.70 3.25 -2.10; N -1.42 0.56 6.81; Si -1.05 1.95 -6.65; N 1.58 0.55 6.82; Si 1.21 -1.97 -6.64; N 0.08 -2.06 6.79; Ta 4.59 2.29 5.40; Mo -3.32 0.63 -6.64; Si 1.19 3.24 -6.65; Mo -1.05 -3.28 -6.66; N 0.06 3.16 6.80; Si 3.44 -0.68 -6.64; Ta -4.43 -2.93 5.34; N -2.94 -2.07 6.78; Si -3.30 -1.98 -6.68; N 3.09 -2.06 6.81; Si 3.46 1.95 -6.66; N 6.07 3.17 3.97; N 3.08 3.16 6.81; N 4.58 0.55 6.83; Ta 0.08 -0.32 8.24; Ta -1.43 2.29 8.26; Ta 1.58 2.29 8.24; Ta -2.94 -0.31 8.23; Ta -1.43 -2.93 8.21; Ta 3.08 -0.32 8.27; Ta 1.59 -2.93 8.25; Si -6.69 -3.93 -4.41; Si 0.07 -0.02 -8.93; Si -2.22 1.27 -8.87; Mo -5.57 -3.28 -6.65; Mo 0.07 2.61 -8.91; Mo 2.32 -1.33 -8.90; Mo -2.17 -1.34 -8.94; Si 2.31 1.29 -8.93; Si 0.08 -2.64 -8.95; Si 5.69 3.24 -6.67; N 6.10 3.16 6.82; Ta 4.59 2.29 8.26; N -1.41 0.55 9.66; Ta -4.44 -2.93 8.21; N 1.57 0.55 9.70; N 0.08 -2.08 9.64; Si -4.42 -0.01 -8.86; Si 2.34 -3.93 -8.93; Si -2.15 -3.94 -8.98; N 0.08 3.15 9.65; N -2.98 -2.04 9.58; Si -4.44 -2.63 -8.94; Mo 4.58 2.58 -8.92; N 3.09 -2.08 9.69; N 3.08 3.17 9.65; N 4.60 0.56 9.68; Ta 0.09 -0.37 11.11; Si -1.09 1.91 -10.94; Mo 1.15 0.65 -11.16; Si -1.14 -0.65 -11.29; Ta -2.91 -0.30 11.06; Ta 1.63 2.28 11.11; Ta -1.54 -2.85 11.00; Si 1.25 -1.88 -11.26; Si 3.51 -0.69 -10.94; Ta -1.39 2.29 11.20; Ta 1.54 -3.01 11.13; Ta 3.10 -0.35 11.21; Mo -3.36 0.62 -11.15; Mo -0.93 -3.36 -11.17; Si 1.14 3.30 -11.29; N 6.10 3.17 9.66; Si 3.43 1.87 -11.26; Si -3.25 -2.00 -11.40; Ta 4.62 2.36 11.11; Ta -4.45 -2.97 11.05; Mo -5.57 -3.24 -11.17; Si 5.78 3.17 -11.27"}, "run_times": ["relaxations with the learned potential PET-MAD, which propose the guest's sites, 3 runs (81 to 135 atoms): 40 to 263 s each on 16 vCPUs (AMD EPYC, Intel Xeon).", "r²SCAN relaxation, 15 runs (81 to 135 atoms): 43 to 1,124 s each on 8 vCPUs (AMD EPYC, Intel Xeon).", "r²SCAN single point, with a search for lower electronic states, in the DFT code, 4 runs (81 atoms): 231 to 467 s each on 8 vCPUs (AMD EPYC).", "PBEsol stresses of the perfect crystal, for its lattice, in the DFT code (3 atoms): 20 s on 16 vCPUs (AMD EPYC).", "PBEsol single point, with a search for lower electronic states, in the DFT code, 4 runs (81 atoms): 78 to 196 s each on 8 vCPUs (AMD EPYC).", "RPBE stresses of the perfect crystal, for its lattice, in the DFT code (3 atoms): 19 s on 16 vCPUs (AMD EPYC).", "RPBE single point, with a search for lower electronic states, in the DFT code, 4 runs (81 atoms): 99 to 208 s each on 8 vCPUs (AMD EPYC).", "r²SCAN single point, with a search for lower electronic states, in the DFT code, 9 runs (135 atoms): 459 to 1,101 s each on 16 vCPUs (AMD EPYC, Intel Xeon).", "PBEsol single point, with a search for lower electronic states, in the DFT code (135 atoms): 350 s on 16 vCPUs (AMD EPYC).", "PBEsol single point, with a search for lower electronic states, in the DFT code, 3 runs (135 atoms): 23 to 97 s each on one H200.", "RPBE single point, with a search for lower electronic states, in the DFT code (135 atoms): 469 s on 16 vCPUs (AMD EPYC).", "RPBE single point, with a search for lower electronic states, in the DFT code, 3 runs (135 atoms): 31 to 83 s each on one H200.", "r²SCAN relaxation, in which at least one calculation stopped for want of memory, 2 runs: 716 to 889 s each on 8 vCPUs (AMD EPYC, Intel Xeon).", "r²SCAN relaxation, 2 runs (135 atoms): 15 to 16 s each on one H200.", "r²SCAN relaxation, 2 runs (135 to 432 atoms): 16 to 24 s each on one H100.", "r²SCAN single point, with a search for lower electronic states, in the DFT code, 2 runs (135 atoms): 120 to 166 s each on one H200.", "r²SCAN single point, with a search for lower electronic states, in the DFT code, 3 runs (135 to 432 atoms): 57 to 121 s each on one H100.", "PBEsol single point, with a search for lower electronic states, in the DFT code, 3 runs (135 to 432 atoms): 21 to 65 s each on one H100.", "RPBE single point, with a search for lower electronic states, in the DFT code, 3 runs (135 to 432 atoms): 19 to 70 s each on one H100.", "rev-vdW-DF2 stresses of the perfect crystal, for its lattice, in the DFT code (3 atoms): 36 s on 16 vCPUs (Intel Xeon).", "rev-vdW-DF2 single point, with a search for lower electronic states, in the DFT code, 2 runs (81 atoms): 99 to 112 s each on 8 vCPUs (AMD EPYC).", "rev-vdW-DF2 single point, with a search for lower electronic states, in the DFT code, 2 runs (432 atoms): 23 to 34 s each on one H100."]}